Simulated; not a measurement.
{"material": "amorphous Si₀.₆Al₀.₄O₁.₁N₀.₄₇ on 4H-SiC", "family": "amorphous insulators on GaN and silicon carbide", "design": {"channel": "4H-SiC", "host": "Si", "guest": "Al", "share": 0.4, "nitrogen": 0.3}, "what": "one periodic stack of amorphous Si₀.₆Al₀.₄O₁.₁N₀.₄₇ and 4H-SiC(0001), with two interfaces", "formula": "Al18C120H24N24O57Si147", "method": "Quenched from the melt with the learned potential PET-MAD, and partly relaxed in r²SCAN with the channel's inner planes held. The barriers use this stack's line-up, HSE06 edges for the channel, and dielectric-dependent PBE0 edges for the vibrating glass. The channel is two mirrored halves, whose backs are capped with hydrogen and face each other across a gap.", "check_against_measurements": {"summary": "Barriers for holes were compared with 18 photoemission values from three groups, mostly of simple oxides on GaN. A change of insulator within one group's values was 0.63 eV off, against 1.03 eV for predicting no change, but among the metal oxides alone it was hardly better than predicting no change. Barriers for electrons failed the same check (1.6 eV off, no better than no change), and oxynitrides, the interface's own dipole and the other properties are unchecked.", "properties": {"barrier for holes": {"bar": "missed, with an error in a change of 0.63 eV, where 0.5 was allowed and predicting no change gives 1.03", "least_change_taken_as_resolved": "0.65 eV"}}, "failed": {"barrier for electrons": "an error in a change of 1.63 eV, against a bar of 0.50 and 1.60 for predicting no change"}}, "known_limit": "Against 12 measured cases on GaN and SiC, ten of this method's conduction edges were within about 0.8 eV, as often high as low. MgO's was about 3 eV too low, and that of an oxide of Al and Ti 1.5 eV too high. So a change in the barrier for electrons between insulators was no better than predicting none.", "caveats": ["By our own rule, a cell is partly crystallised if its cations' strongest Bragg peak is over half a perfect crystal's. Glassy ones have 0.15 to 0.4 of it, and some lie between.", "The hybrid's gaps of these glasses can miss those of real films by about 2 eV either way. Silica's is 9.9 eV against a measured 8.9 (Afanas'ev and Stesmans, 2000), and MgO's barriers on GaN are 2.3 eV for holes and 0.1 for electrons, against a measured 1.2 and 2.8 (Supardan and colleagues, 2019)."], "against_photoemission": "This very pair wasn't compared. In the check's SiO₂ on 4H-SiC, the insulator's conduction edge over the channel's valence edge is 0.13 eV above one group's measured value, and the barrier for holes is 0.88 eV above one group's measured value. Nitrogen moves the valence edge, and this design may miss by another amount.", "quench_ps": 13.8, "partly_crystallised": false, "strongest_bragg_peak_of_the_cations": 0.288, "barriers_ev": {"electrons": 2.282, "holes": 0.865}, "r2scan_gap_at_one_k_point_ev": 2.17, "largest_force_left_ev_angstrom": 0.157, "structure_from_learned_potential": {"lattice_angstrom": [[9.228, 5.328, 0.0], [-9.228, 5.328, 0.0], [0.0, 0.0, 46.181]], "sites_fractional": [["Si", 0.0007, 0.5023, 0.5914], ["Si", 0.1624, 0.8344, 0.5936], ["Si", 0.9985, 0.0023, 0.5951], ["Si", 0.16, 0.3318, 0.5926], ["Si", 0.3353, 0.6753, 0.5959], ["Si", 0.3287, 0.1646, 0.5935], ["Si", 0.4991, 0.4962, 0.5935], ["Si", 0.6641, 0.8302, 0.5935], ["Si", 0.498, 0.9961, 0.5939], ["Si", 0.6596, 0.3296, 0.5926], ["Si", 0.8302, 0.6683, 0.5947], ["Si", 0.8308, 0.1695, 0.5919], ["C", 0.1677, 0.6699, 0.5801], ["C", 0.3324, 0.9997, 0.5804], ["C", 0.1647, 0.1676, 0.5799], ["C", 0.3307, 0.5023, 0.5824], ["C", 0.4992, 0.8335, 0.5798], ["C", 0.4955, 0.3296, 0.5792], ["C", 0.6637, 0.6644, 0.5792], ["C", 0.8313, 0.0006, 0.5808], ["C", 0.6615, 0.1648, 0.5795], ["C", 0.8293, 0.4988, 0.581], ["C", 0.9964, 0.8345, 0.5804], ["C", 0.9981, 0.3339, 0.5781], ["Si", 0.1676, 0.6676, 0.5391], ["Si", 0.3334, 0.0001, 0.5392], ["Si", 0.1663, 0.1667, 0.5389], ["Si", 0.333, 0.5011, 0.5397], ["Si", 0.4996, 0.8332, 0.539], ["Si", 0.4993, 0.3325, 0.5386], ["Si", 0.6663, 0.6664, 0.5389], ["Si", 0.8331, 0.9997, 0.5393], ["Si", 0.6652, 0.166, 0.5386], ["Si", 0.8321, 0.4999, 0.5391], ["Si", 0.999, 0.8337, 0.5394], ["Si", 0.9999, 0.3331, 0.538], ["C", 0.1667, 0.5, 0.5254], ["C", 0.3333, 0.8333, 0.5254], ["C", 0.1667, 1.0, 0.5254], ["C", 0.3333, 0.3333, 0.5254], ["C", 0.5, 0.6667, 0.5254], ["C", 0.5, 0.1667, 0.5254], ["C", 0.6667, 0.5, 0.5254], ["C", 0.8333, 0.8333, 0.5254], ["C", 0.6667, 1.0, 0.5254], ["C", 0.8333, 0.3333, 0.5254], ["C", 0.0, 0.6667, 0.5254], ["C", 0.0, 0.1667, 0.5254], ["Si", 0.1667, 0.5, 0.4844], ["Si", 0.3333, 0.8333, 0.4844], ["Si", 0.1667, 1.0, 0.4844], ["Si", 0.3333, 0.3333, 0.4844], ["Si", 0.5, 0.6667, 0.4844], ["Si", 0.5, 0.1667, 0.4844], ["Si", 0.6667, 0.5, 0.4844], ["Si", 0.8333, 0.8333, 0.4844], ["Si", 0.6667, 1.0, 0.4844], ["Si", 0.8333, 0.3333, 0.4844], ["Si", 0.0, 0.6667, 0.4844], ["Si", 0.0, 0.1667, 0.4844], ["C", 0.1667, 0.6667, 0.4707], ["C", 0.3333, 0.0, 0.4707], ["C", 0.1667, 0.1667, 0.4707], ["C", 0.3333, 0.5, 0.4707], ["C", 0.5, 0.8333, 0.4707], ["C", 0.5, 0.3333, 0.4707], ["C", 0.6667, 0.6667, 0.4707], ["C", 0.8333, 0.0, 0.4707], ["C", 0.6667, 0.1667, 0.4707], ["C", 0.8333, 0.5, 0.4707], ["C", 0.0, 0.8333, 0.4707], ["C", 0.0, 0.3333, 0.4707], ["Si", 0.1667, 0.6667, 0.4298], ["Si", 0.3333, 0.0, 0.4298], ["Si", 0.1667, 0.1667, 0.4298], ["Si", 0.3333, 0.5, 0.4298], ["Si", 0.5, 0.8333, 0.4298], ["Si", 0.5, 0.3333, 0.4298], ["Si", 0.6667, 0.6667, 0.4298], ["Si", 0.8333, 0.0, 0.4298], ["Si", 0.6667, 0.1667, 0.4298], ["Si", 0.8333, 0.5, 0.4298], ["Si", 0.0, 0.8333, 0.4298], ["Si", 0.0, 0.3333, 0.4298], ["C", 1.0, 0.5, 0.4163], ["C", 0.1667, 0.8333, 0.4163], ["C", 0.0, 0.0, 0.4163], ["C", 0.1667, 0.3333, 0.4163], ["C", 0.3333, 0.6667, 0.4163], ["C", 0.3333, 0.1667, 0.4163], ["C", 0.5, 0.5, 0.4163], ["C", 0.6667, 0.8333, 0.4163], ["C", 0.5, 1.0, 0.4163], ["C", 0.6667, 0.3333, 0.4163], ["C", 0.8333, 0.6667, 0.4163], ["C", 0.8333, 0.1667, 0.4163], ["Si", 1.0, 0.5, 0.3753], ["Si", 0.1667, 0.8333, 0.3753], ["Si", 0.0, 0.0, 0.3753], ["Si", 0.1667, 0.3333, 0.3753], ["Si", 0.3333, 0.6667, 0.3753], ["Si", 0.3333, 0.1667, 0.3753], ["Si", 0.5, 0.5, 0.3753], ["Si", 0.6667, 0.8333, 0.3753], ["Si", 0.5, 1.0, 0.3753], ["Si", 0.6667, 0.3333, 0.3753], ["Si", 0.8333, 0.6667, 0.3753], ["Si", 0.8333, 0.1667, 0.3753], ["C", 0.1667, 0.6667, 0.3617], ["C", 0.3333, 0.0, 0.3617], ["C", 0.1667, 0.1667, 0.3617], ["C", 0.3333, 0.5, 0.3617], ["C", 0.5, 0.8333, 0.3617], ["C", 0.5, 0.3333, 0.3617], ["C", 0.6667, 0.6667, 0.3617], ["C", 0.8333, 0.0, 0.3617], ["C", 0.6667, 0.1667, 0.3617], ["C", 0.8333, 0.5, 0.3617], ["C", 0.0, 0.8333, 0.3617], ["C", 0.0, 0.3333, 0.3617], ["H", 0.1667, 0.6667, 0.3385], ["H", 0.3333, 0.0, 0.3385], ["H", 0.1667, 0.1667, 0.3385], ["H", 0.3333, 0.5, 0.3385], ["H", 0.5, 0.8333, 0.3385], ["H", 0.5, 0.3333, 0.3385], ["H", 0.6667, 0.6667, 0.3385], ["H", 0.8333, 0.0, 0.3385], ["H", 0.6667, 0.1667, 0.3385], ["H", 0.8333, 0.5, 0.3385], ["H", 0.0, 0.8333, 0.3385], ["H", 0.0, 0.3333, 0.3385], ["Si", 0.998, 0.5065, 0.998], ["Si", 0.1728, 0.8394, 0.0007], ["Si", 0.0088, 0.0109, 0.0008], ["Si", 0.1707, 0.3356, 0.0012], ["Si", 0.3391, 0.6692, 0.0015], ["Si", 0.3386, 0.1673, 0.9982], ["Si", 0.5036, 0.5067, 0.9987], ["Si", 0.6691, 0.8424, 0.0007], ["Si", 0.5025, 0.0048, 0.0002], ["Si", 0.6721, 0.3407, 0.0017], ["Si", 0.8369, 0.683, 0.9989], ["Si", 0.8322, 0.1696, 0.0003], ["C", 0.1693, 0.6682, 0.0128], ["C", 0.3386, 0.0043, 0.0137], ["C", 0.1733, 0.1715, 0.0145], ["C", 0.3368, 0.5027, 0.0138], ["C", 0.5016, 0.8381, 0.0143], ["C", 0.5021, 0.338, 0.0124], ["C", 0.6677, 0.6733, 0.0133], ["C", 0.8389, 0.0057, 0.0135], ["C", 0.6677, 0.1702, 0.0145], ["C", 0.8372, 0.5117, 0.0134], ["C", 0.0056, 0.8418, 0.0135], ["C", 0.001, 0.3383, 0.0119], ["Si", 0.1665, 0.6663, 0.0543], ["Si", 0.3346, 0.0011, 0.0546], ["Si", 0.168, 0.1671, 0.0549], ["Si", 0.3343, 0.5002, 0.0548], ["Si", 0.5, 0.8341, 0.055], ["Si", 0.4998, 0.3341, 0.054], ["Si", 0.6667, 0.6674, 0.0543], ["Si", 0.8346, 0.0008, 0.0547], ["Si", 0.6665, 0.1669, 0.055], ["Si", 0.8344, 0.5027, 0.0543], ["Si", 0.0006, 0.8346, 0.0545], ["Si", 0.9998, 0.3343, 0.054], ["C", 0.1667, 0.5, 0.068], ["C", 0.3333, 0.8333, 0.068], ["C", 0.1667, 1.0, 0.068], ["C", 0.3333, 0.3333, 0.068], ["C", 0.5, 0.6667, 0.068], ["C", 0.5, 0.1667, 0.068], ["C", 0.6667, 0.5, 0.068], ["C", 0.8333, 0.8333, 0.068], ["C", 0.6667, 1.0, 0.068], ["C", 0.8333, 0.3333, 0.068], ["C", 0.0, 0.6667, 0.068], ["C", 0.0, 0.1667, 0.068], ["Si", 0.1667, 0.5, 0.109], ["Si", 0.3333, 0.8333, 0.109], ["Si", 0.1667, 1.0, 0.109], ["Si", 0.3333, 0.3333, 0.109], ["Si", 0.5, 0.6667, 0.109], ["Si", 0.5, 0.1667, 0.109], ["Si", 0.6667, 0.5, 0.109], ["Si", 0.8333, 0.8333, 0.109], ["Si", 0.6667, 1.0, 0.109], ["Si", 0.8333, 0.3333, 0.109], ["Si", 0.0, 0.6667, 0.109], ["Si", 0.0, 0.1667, 0.109], ["C", 0.1667, 0.6667, 0.1227], ["C", 0.3333, 0.0, 0.1227], ["C", 0.1667, 0.1667, 0.1227], ["C", 0.3333, 0.5, 0.1227], ["C", 0.5, 0.8333, 0.1227], ["C", 0.5, 0.3333, 0.1227], ["C", 0.6667, 0.6667, 0.1227], ["C", 0.8333, 0.0, 0.1227], ["C", 0.6667, 0.1667, 0.1227], ["C", 0.8333, 0.5, 0.1227], ["C", 0.0, 0.8333, 0.1227], ["C", 0.0, 0.3333, 0.1227], ["Si", 0.1667, 0.6667, 0.1636], ["Si", 0.3333, 0.0, 0.1636], ["Si", 0.1667, 0.1667, 0.1636], ["Si", 0.3333, 0.5, 0.1636], ["Si", 0.5, 0.8333, 0.1636], ["Si", 0.5, 0.3333, 0.1636], ["Si", 0.6667, 0.6667, 0.1636], ["Si", 0.8333, 0.0, 0.1636], ["Si", 0.6667, 0.1667, 0.1636], ["Si", 0.8333, 0.5, 0.1636], ["Si", 0.0, 0.8333, 0.1636], ["Si", 0.0, 0.3333, 0.1636], ["C", 1.0, 0.5, 0.1771], ["C", 0.1667, 0.8333, 0.1771], ["C", 0.0, 0.0, 0.1771], ["C", 0.1667, 0.3333, 0.1771], ["C", 0.3333, 0.6667, 0.1771], ["C", 0.3333, 0.1667, 0.1771], ["C", 0.5, 0.5, 0.1771], ["C", 0.6667, 0.8333, 0.1771], ["C", 0.5, 1.0, 0.1771], ["C", 0.6667, 0.3333, 0.1771], ["C", 0.8333, 0.6667, 0.1771], ["C", 0.8333, 0.1667, 0.1771], ["Si", 1.0, 0.5, 0.2181], ["Si", 0.1667, 0.8333, 0.2181], ["Si", 0.0, 0.0, 0.2181], ["Si", 0.1667, 0.3333, 0.2181], ["Si", 0.3333, 0.6667, 0.2181], ["Si", 0.3333, 0.1667, 0.2181], ["Si", 0.5, 0.5, 0.2181], ["Si", 0.6667, 0.8333, 0.2181], ["Si", 0.5, 1.0, 0.2181], ["Si", 0.6667, 0.3333, 0.2181], ["Si", 0.8333, 0.6667, 0.2181], ["Si", 0.8333, 0.1667, 0.2181], ["C", 0.1667, 0.6667, 0.2317], ["C", 0.3333, 0.0, 0.2317], ["C", 0.1667, 0.1667, 0.2317], ["C", 0.3333, 0.5, 0.2317], ["C", 0.5, 0.8333, 0.2317], ["C", 0.5, 0.3333, 0.2317], ["C", 0.6667, 0.6667, 0.2317], ["C", 0.8333, 0.0, 0.2317], ["C", 0.6667, 0.1667, 0.2317], ["C", 0.8333, 0.5, 0.2317], ["C", 0.0, 0.8333, 0.2317], ["C", 0.0, 0.3333, 0.2317], ["H", 0.1667, 0.6667, 0.2549], ["H", 0.3333, 0.0, 0.2549], ["H", 0.1667, 0.1667, 0.2549], ["H", 0.3333, 0.5, 0.2549], ["H", 0.5, 0.8333, 0.2549], ["H", 0.5, 0.3333, 0.2549], ["H", 0.6667, 0.6667, 0.2549], ["H", 0.8333, 0.0, 0.2549], ["H", 0.6667, 0.1667, 0.2549], ["H", 0.8333, 0.5, 0.2549], ["H", 0.0, 0.8333, 0.2549], ["H", 0.0, 0.3333, 0.2549], ["N", 0.5178, 0.9998, 0.6326], ["O", 0.6543, 0.8092, 0.6284], ["N", 0.8336, 0.5233, 0.8637], ["O", 0.11, 0.2962, 0.8653], ["N", 0.3831, 0.1287, 0.7325], ["Si", 0.6847, 0.6616, 0.7971], ["Si", 0.781, 0.9515, 0.8293], ["Si", 0.6639, 0.1375, 0.8371], ["O", 0.3872, 0.8678, 0.7846], ["O", 0.5087, 0.5191, 0.724], ["O", 0.0315, 0.3832, 0.8199], ["N", 0.601, 0.6977, 0.9188], ["Al", 0.7183, 0.4198, 0.8935], ["Si", 0.1999, 0.1911, 0.9502], ["N", 0.5836, 0.0524, 0.728], ["O", 0.2088, 0.2312, 0.9164], ["O", 0.2802, 0.7892, 0.7321], ["Al", 0.7592, 0.1408, 0.7082], ["O", 0.7779, 0.8242, 0.8088], ["O", 0.0461, 0.634, 0.7008], ["O", 0.8947, 0.0973, 0.714], ["O", 0.9428, 0.0962, 0.8277], ["Si", 0.4417, 0.8427, 0.6551], ["O", 0.6594, 0.8698, 0.9659], ["Si", 0.3306, 0.7328, 0.7628], ["O", 0.1192, 0.362, 0.7286], ["O", 0.2804, 0.788, 0.92], ["N", 0.3254, 0.1502, 0.9612], ["O", 0.7116, 0.2986, 0.8221], ["O", 0.7413, 0.5241, 0.9261], ["Si", 0.0677, 0.5293, 0.8018], ["Si", 0.9756, 0.2485, 0.8427], ["Al", 0.2738, 0.188, 0.7047], ["N", 0.7851, 0.3212, 0.9145], ["Al", 0.3779, 0.9929, 0.8077], ["O", 0.0126, 0.4943, 0.6265], ["N", 0.6614, 0.2901, 0.7669], ["Al", 0.3979, 0.9663, 0.7152], ["Si", 0.4348, 0.141, 0.8717], ["O", 0.378, 0.3382, 0.7696], ["Si", 0.4767, 0.3229, 0.6461], ["O", 0.0079, 0.0301, 0.8848], ["Al", 0.661, 0.6621, 0.6438], ["O", 0.6916, 0.3471, 0.967], ["Si", 0.0775, 0.199, 0.8942], ["N", 0.9943, 0.3748, 0.6772], ["Al", 0.7494, 0.4688, 0.7822], ["O", 0.4452, 0.7736, 0.8784], ["O", 0.122, 0.3134, 0.6293], ["Si", 0.1169, 0.9661, 0.8818], ["Al", 0.8957, 0.4597, 0.6983], ["O", 0.7472, 0.49, 0.7002], ["Si", 0.2946, 0.6853, 0.8941], ["O", 0.0376, 0.0303, 0.9633], ["Si", 0.8222, 0.4241, 0.9436], ["Si", 0.1482, 0.4044, 0.6947], ["O", 0.6164, 0.6321, 0.681], ["Si", 0.019, 0.187, 0.7387], ["O", 0.4301, 0.6764, 0.7458], ["O", 0.1824, 0.3193, 0.9661], ["N", 0.809, 0.1955, 0.8622], ["O", 0.0146, 0.0235, 0.6299], ["Al", 0.0248, 0.6472, 0.858], ["O", 0.3529, 0.7096, 0.6314], ["O", 0.0811, 0.6559, 0.8216], ["O", 0.7263, 0.8802, 0.8604], ["Si", 0.6653, 0.0104, 0.9493], ["Al", 0.0247, 0.8617, 0.9487], ["N", 0.3256, 0.1698, 0.632], ["Al", 0.15, 0.1623, 0.6511], ["O", 0.7497, 0.6229, 0.7687], ["O", 0.9615, 0.2185, 0.9124], ["N", 0.3179, 0.8696, 0.6788], ["N", 0.5131, 0.4811, 0.6301], ["O", 0.6815, 0.0215, 0.8166], ["Al", 0.3222, 0.9858, 0.9343], ["N", 0.1735, 0.8368, 0.9639], ["O", 0.9327, 0.2013, 0.7668], ["Si", 0.6823, 0.6297, 0.9414], ["O", 0.3025, 0.5614, 0.9163], ["Al", 0.8452, 0.3003, 0.7621], ["O", 0.6259, 0.2943, 0.6307], ["N", 0.5619, 0.3227, 0.8686], ["N", 0.515, 0.5346, 0.9614], ["O", 0.1364, 0.9391, 0.9172], ["O", 0.685, 0.5173, 0.8155], ["Si", 0.439, 0.6104, 0.9385], ["Al", 0.2491, 0.9697, 0.6545], ["Si", 0.9878, 0.3464, 0.642], ["O", 0.6844, 0.1765, 0.6772], ["O", 0.2957, 0.0741, 0.7892], ["N", 0.6812, 0.0131, 0.9134], ["O", 0.2034, 0.5883, 0.7787], ["Al", 0.4462, 0.5189, 0.7604], ["O", 0.8038, 0.15, 0.9653], ["Al", 0.4775, 0.6619, 0.7027], ["O", 0.1964, 0.2875, 0.6819], ["Si", 0.5943, 0.4817, 0.6978], ["O", 0.5125, 0.005, 0.9633], ["N", 0.9917, 0.5178, 0.9598], ["Si", 0.5567, 0.1794, 0.7426], ["Si", 0.2885, 0.1667, 0.7617], ["O", 0.5337, 0.8234, 0.6809], ["O", 0.8177, 0.6693, 0.6297], ["N", 0.8291, 0.202, 0.6287], ["Si", 0.6937, 0.417, 0.8427], ["O", 0.3387, 0.6621, 0.9648], ["N", 0.149, 0.1367, 0.7395], ["Si", 0.2156, 0.7006, 0.6987], ["O", 0.1655, 0.8419, 0.6283], ["O", 0.434, 0.084, 0.9046], ["Al", 0.1783, 0.6751, 0.9493], ["O", 0.5189, 0.6122, 0.7927], ["Si", 0.8037, 0.1854, 0.9002], ["Al", 0.6222, 0.8417, 0.8912], ["O", 0.181, 0.049, 0.6782], ["N", 0.4674, 0.3216, 0.6825], ["O", 0.2641, 0.094, 0.867], ["N", 0.8389, 0.7255, 0.9622], ["N", 0.4784, 0.0613, 0.8424], ["O", 0.0573, 0.8198, 0.8652], ["N", 0.2795, 0.5842, 0.6933], ["Si", 0.6659, 0.1616, 0.6436], ["O", 0.1441, 0.6101, 0.8778], ["O", 0.9236, 0.4744, 0.7802], ["O", 0.8423, 0.3214, 0.7244]]}, "structure_after_r2scan": {"lattice_angstrom": [[9.228, 5.328, 0.0], [-9.228, 5.328, 0.0], [0.0, 0.0, 46.181]], "sites_fractional": [["Si", 0.0005, 0.4997, 0.5917], ["Si", 0.1619, 0.8317, 0.5933], ["Si", 0.9975, 0.9995, 0.5949], ["Si", 0.1594, 0.3293, 0.5925], ["Si", 0.3343, 0.6719, 0.5954], ["Si", 0.3283, 0.1621, 0.5932], ["Si", 0.4987, 0.4933, 0.5935], ["Si", 0.6629, 0.8269, 0.5936], ["Si", 0.4974, 0.9934, 0.5938], ["Si", 0.6595, 0.3273, 0.5925], ["Si", 0.8302, 0.6662, 0.5947], ["Si", 0.8303, 0.1668, 0.5917], ["C", 0.1666, 0.6672, 0.58], ["C", 0.332, 0.9974, 0.5803], ["C", 0.1641, 0.1654, 0.5797], ["C", 0.3304, 0.4995, 0.5823], ["C", 0.4988, 0.8311, 0.5796], ["C", 0.4954, 0.3273, 0.579], ["C", 0.6633, 0.6621, 0.5791], ["C", 0.8301, 0.9977, 0.5808], ["C", 0.661, 0.1625, 0.5794], ["C", 0.8295, 0.4968, 0.5812], ["C", 0.9962, 0.8322, 0.5803], ["C", 0.9977, 0.3319, 0.578], ["Si", 0.1674, 0.6672, 0.5391], ["Si", 0.3335, 0.9998, 0.5392], ["Si", 0.1662, 0.1664, 0.5389], ["Si", 0.3329, 0.5006, 0.5398], ["Si", 0.4996, 0.8329, 0.539], ["Si", 0.4992, 0.3322, 0.5385], ["Si", 0.6662, 0.666, 0.539], ["Si", 0.8329, 0.9992, 0.5394], ["Si", 0.665, 0.1655, 0.5386], ["Si", 0.8321, 0.4995, 0.5393], ["Si", 0.9989, 0.8333, 0.5394], ["Si", 0.9999, 0.3329, 0.5381], ["C", 0.1667, 0.5, 0.5254], ["C", 0.3333, 0.8333, 0.5254], ["C", 0.1667, 1.0, 0.5254], ["C", 0.3333, 0.3333, 0.5254], ["C", 0.5, 0.6667, 0.5254], ["C", 0.5, 0.1667, 0.5254], ["C", 0.6667, 0.5, 0.5254], ["C", 0.8333, 0.8333, 0.5254], ["C", 0.6667, 1.0, 0.5254], ["C", 0.8333, 0.3333, 0.5254], ["C", 0.0, 0.6667, 0.5254], ["C", 0.0, 0.1667, 0.5254], ["Si", 0.1667, 0.5, 0.4844], ["Si", 0.3333, 0.8333, 0.4844], ["Si", 0.1667, 1.0, 0.4844], ["Si", 0.3333, 0.3333, 0.4844], ["Si", 0.5, 0.6667, 0.4844], ["Si", 0.5, 0.1667, 0.4844], ["Si", 0.6667, 0.5, 0.4844], ["Si", 0.8333, 0.8333, 0.4844], ["Si", 0.6667, 1.0, 0.4844], ["Si", 0.8333, 0.3333, 0.4844], ["Si", 0.0, 0.6667, 0.4844], ["Si", 0.0, 0.1667, 0.4844], ["C", 0.1667, 0.6667, 0.4707], ["C", 0.3333, 0.0, 0.4707], ["C", 0.1667, 0.1667, 0.4707], ["C", 0.3333, 0.5, 0.4707], ["C", 0.5, 0.8333, 0.4707], ["C", 0.5, 0.3333, 0.4707], ["C", 0.6667, 0.6667, 0.4707], ["C", 0.8333, 0.0, 0.4707], ["C", 0.6667, 0.1667, 0.4707], ["C", 0.8333, 0.5, 0.4707], ["C", 0.0, 0.8333, 0.4707], ["C", 0.0, 0.3333, 0.4707], ["Si", 0.1667, 0.6667, 0.4298], ["Si", 0.3333, 0.0, 0.4298], ["Si", 0.1667, 0.1667, 0.4298], ["Si", 0.3333, 0.5, 0.4298], ["Si", 0.5, 0.8333, 0.4298], ["Si", 0.5, 0.3333, 0.4298], ["Si", 0.6667, 0.6667, 0.4298], ["Si", 0.8333, 0.0, 0.4298], ["Si", 0.6667, 0.1667, 0.4298], ["Si", 0.8333, 0.5, 0.4298], ["Si", 0.0, 0.8333, 0.4298], ["Si", 0.0, 0.3333, 0.4298], ["C", 1.0, 0.5, 0.4163], ["C", 0.1667, 0.8333, 0.4163], ["C", 0.0, 0.0, 0.4163], ["C", 0.1667, 0.3333, 0.4163], ["C", 0.3333, 0.6667, 0.4163], ["C", 0.3333, 0.1667, 0.4163], ["C", 0.5, 0.5, 0.4163], ["C", 0.6667, 0.8333, 0.4163], ["C", 0.5, 1.0, 0.4163], ["C", 0.6667, 0.3333, 0.4163], ["C", 0.8333, 0.6667, 0.4163], ["C", 0.8333, 0.1667, 0.4163], ["Si", 1.0, 0.5, 0.3753], ["Si", 0.1667, 0.8333, 0.3753], ["Si", 0.0, 0.0, 0.3753], ["Si", 0.1667, 0.3333, 0.3753], ["Si", 0.3333, 0.6667, 0.3753], ["Si", 0.3333, 0.1667, 0.3753], ["Si", 0.5, 0.5, 0.3753], ["Si", 0.6667, 0.8333, 0.3753], ["Si", 0.5, 1.0, 0.3753], ["Si", 0.6667, 0.3333, 0.3753], ["Si", 0.8333, 0.6667, 0.3753], ["Si", 0.8333, 0.1667, 0.3753], ["C", 0.1667, 0.6667, 0.3617], ["C", 0.3333, 0.0, 0.3617], ["C", 0.1667, 0.1667, 0.3617], ["C", 0.3333, 0.5, 0.3617], ["C", 0.5, 0.8333, 0.3617], ["C", 0.5, 0.3333, 0.3617], ["C", 0.6667, 0.6667, 0.3617], ["C", 0.8333, 0.0, 0.3617], ["C", 0.6667, 0.1667, 0.3617], ["C", 0.8333, 0.5, 0.3617], ["C", 0.0, 0.8333, 0.3617], ["C", 0.0, 0.3333, 0.3617], ["H", 0.1667, 0.6667, 0.3385], ["H", 0.3333, 0.0, 0.3385], ["H", 0.1667, 0.1667, 0.3385], ["H", 0.3333, 0.5, 0.3385], ["H", 0.5, 0.8333, 0.3385], ["H", 0.5, 0.3333, 0.3385], ["H", 0.6667, 0.6667, 0.3385], ["H", 0.8333, 0.0, 0.3385], ["H", 0.6667, 0.1667, 0.3385], ["H", 0.8333, 0.5, 0.3385], ["H", 0.0, 0.8333, 0.3385], ["H", 0.0, 0.3333, 0.3385], ["Si", 0.9963, 0.5025, 0.998], ["Si", 0.1725, 0.8367, 0.0005], ["Si", 0.0072, 0.0079, 0.0008], ["Si", 0.17, 0.3327, 0.0009], ["Si", 0.3385, 0.6663, 0.0014], ["Si", 0.3381, 0.1645, 0.9981], ["Si", 0.5029, 0.5036, 0.9989], ["Si", 0.6682, 0.8392, 0.0008], ["Si", 0.5021, 0.0019, 0.0002], ["Si", 0.6712, 0.3375, 0.0017], ["Si", 0.8355, 0.6789, 0.9988], ["Si", 0.831, 0.1664, 0.0002], ["C", 0.1685, 0.6656, 0.0128], ["C", 0.338, 0.0017, 0.0137], ["C", 0.1722, 0.1689, 0.0144], ["C", 0.3357, 0.4999, 0.0137], ["C", 0.5007, 0.8351, 0.0143], ["C", 0.5017, 0.3352, 0.0124], ["C", 0.6672, 0.6708, 0.0134], ["C", 0.838, 0.0031, 0.0135], ["C", 0.6671, 0.1679, 0.0145], ["C", 0.836, 0.5083, 0.0135], ["C", 0.0049, 0.839, 0.0134], ["C", 0.0004, 0.3352, 0.0118], ["Si", 0.1665, 0.6659, 0.0542], ["Si", 0.3346, 0.0008, 0.0545], ["Si", 0.1678, 0.1667, 0.0547], ["Si", 0.3341, 0.4998, 0.0546], ["Si", 0.4997, 0.8336, 0.0548], ["Si", 0.4997, 0.3336, 0.0539], ["Si", 0.6667, 0.6671, 0.0543], ["Si", 0.8345, 0.0005, 0.0546], ["Si", 0.6662, 0.1665, 0.0548], ["Si", 0.8342, 0.5022, 0.0543], ["Si", 0.0005, 0.8343, 0.0544], ["Si", 0.9997, 0.3337, 0.0538], ["C", 0.1667, 0.5, 0.068], ["C", 0.3333, 0.8333, 0.068], ["C", 0.1667, 1.0, 0.068], ["C", 0.3333, 0.3333, 0.068], ["C", 0.5, 0.6667, 0.068], ["C", 0.5, 0.1667, 0.068], ["C", 0.6667, 0.5, 0.068], ["C", 0.8333, 0.8333, 0.068], ["C", 0.6667, 1.0, 0.068], ["C", 0.8333, 0.3333, 0.068], ["C", 0.0, 0.6667, 0.068], ["C", 0.0, 0.1667, 0.068], ["Si", 0.1667, 0.5, 0.109], ["Si", 0.3333, 0.8333, 0.109], ["Si", 0.1667, 1.0, 0.109], ["Si", 0.3333, 0.3333, 0.109], ["Si", 0.5, 0.6667, 0.109], ["Si", 0.5, 0.1667, 0.109], ["Si", 0.6667, 0.5, 0.109], ["Si", 0.8333, 0.8333, 0.109], ["Si", 0.6667, 1.0, 0.109], ["Si", 0.8333, 0.3333, 0.109], ["Si", 0.0, 0.6667, 0.109], ["Si", 0.0, 0.1667, 0.109], ["C", 0.1667, 0.6667, 0.1227], ["C", 0.3333, 0.0, 0.1227], ["C", 0.1667, 0.1667, 0.1227], ["C", 0.3333, 0.5, 0.1227], ["C", 0.5, 0.8333, 0.1227], ["C", 0.5, 0.3333, 0.1227], ["C", 0.6667, 0.6667, 0.1227], ["C", 0.8333, 0.0, 0.1227], ["C", 0.6667, 0.1667, 0.1227], ["C", 0.8333, 0.5, 0.1227], ["C", 0.0, 0.8333, 0.1227], ["C", 0.0, 0.3333, 0.1227], ["Si", 0.1667, 0.6667, 0.1636], ["Si", 0.3333, 0.0, 0.1636], ["Si", 0.1667, 0.1667, 0.1636], ["Si", 0.3333, 0.5, 0.1636], ["Si", 0.5, 0.8333, 0.1636], ["Si", 0.5, 0.3333, 0.1636], ["Si", 0.6667, 0.6667, 0.1636], ["Si", 0.8333, 0.0, 0.1636], ["Si", 0.6667, 0.1667, 0.1636], ["Si", 0.8333, 0.5, 0.1636], ["Si", 0.0, 0.8333, 0.1636], ["Si", 0.0, 0.3333, 0.1636], ["C", 1.0, 0.5, 0.1771], ["C", 0.1667, 0.8333, 0.1771], ["C", 0.0, 0.0, 0.1771], ["C", 0.1667, 0.3333, 0.1771], ["C", 0.3333, 0.6667, 0.1771], ["C", 0.3333, 0.1667, 0.1771], ["C", 0.5, 0.5, 0.1771], ["C", 0.6667, 0.8333, 0.1771], ["C", 0.5, 1.0, 0.1771], ["C", 0.6667, 0.3333, 0.1771], ["C", 0.8333, 0.6667, 0.1771], ["C", 0.8333, 0.1667, 0.1771], ["Si", 1.0, 0.5, 0.2181], ["Si", 0.1667, 0.8333, 0.2181], ["Si", 0.0, 0.0, 0.2181], ["Si", 0.1667, 0.3333, 0.2181], ["Si", 0.3333, 0.6667, 0.2181], ["Si", 0.3333, 0.1667, 0.2181], ["Si", 0.5, 0.5, 0.2181], ["Si", 0.6667, 0.8333, 0.2181], ["Si", 0.5, 1.0, 0.2181], ["Si", 0.6667, 0.3333, 0.2181], ["Si", 0.8333, 0.6667, 0.2181], ["Si", 0.8333, 0.1667, 0.2181], ["C", 0.1667, 0.6667, 0.2317], ["C", 0.3333, 0.0, 0.2317], ["C", 0.1667, 0.1667, 0.2317], ["C", 0.3333, 0.5, 0.2317], ["C", 0.5, 0.8333, 0.2317], ["C", 0.5, 0.3333, 0.2317], ["C", 0.6667, 0.6667, 0.2317], ["C", 0.8333, 0.0, 0.2317], ["C", 0.6667, 0.1667, 0.2317], ["C", 0.8333, 0.5, 0.2317], ["C", 0.0, 0.8333, 0.2317], ["C", 0.0, 0.3333, 0.2317], ["H", 0.1667, 0.6667, 0.2549], ["H", 0.3333, 0.0, 0.2549], ["H", 0.1667, 0.1667, 0.2549], ["H", 0.3333, 0.5, 0.2549], ["H", 0.5, 0.8333, 0.2549], ["H", 0.5, 0.3333, 0.2549], ["H", 0.6667, 0.6667, 0.2549], ["H", 0.8333, 0.0, 0.2549], ["H", 0.6667, 0.1667, 0.2549], ["H", 0.8333, 0.5, 0.2549], ["H", 0.0, 0.8333, 0.2549], ["H", 0.0, 0.3333, 0.2549], ["N", 0.5172, 0.9955, 0.6326], ["O", 0.6507, 0.8034, 0.6284], ["N", 0.8312, 0.513, 0.8637], ["O", 0.1078, 0.2853, 0.8653], ["N", 0.3821, 0.1163, 0.7323], ["Si", 0.6873, 0.6498, 0.7967], ["Si", 0.7786, 0.9393, 0.8291], ["Si", 0.6617, 0.126, 0.837], ["O", 0.3847, 0.8549, 0.7843], ["O", 0.5107, 0.5094, 0.7241], ["O", 0.0301, 0.369, 0.8195], ["N", 0.5992, 0.6912, 0.9189], ["Al", 0.7149, 0.4108, 0.8934], ["Si", 0.1983, 0.186, 0.9502], ["N", 0.5818, 0.0394, 0.7274], ["O", 0.2055, 0.2218, 0.9163], ["O", 0.2786, 0.7759, 0.7317], ["Al", 0.7575, 0.1296, 0.7078], ["O", 0.7781, 0.8122, 0.809], ["O", 0.0452, 0.622, 0.7005], ["O", 0.8931, 0.0862, 0.713], ["O", 0.941, 0.0837, 0.8278], ["Si", 0.443, 0.8354, 0.6547], ["O", 0.6585, 0.8649, 0.966], ["Si", 0.3285, 0.7196, 0.7626], ["O", 0.1171, 0.3489, 0.7284], ["O", 0.2764, 0.7767, 0.9198], ["N", 0.3228, 0.1442, 0.9611], ["O", 0.7107, 0.2881, 0.8221], ["O", 0.7389, 0.5172, 0.9259], ["Si", 0.0659, 0.5154, 0.8016], ["Si", 0.9731, 0.236, 0.8427], ["Al", 0.2726, 0.1769, 0.7047], ["N", 0.7832, 0.3134, 0.9146], ["Al", 0.3744, 0.9793, 0.8075], ["O", 0.014, 0.4895, 0.6267], ["N", 0.6594, 0.2745, 0.767], ["Al", 0.3954, 0.9533, 0.7151], ["Si", 0.4325, 0.1292, 0.8714], ["O", 0.3745, 0.3246, 0.769], ["Si", 0.4753, 0.3182, 0.6459], ["O", 0.0049, 0.0193, 0.8846], ["Al", 0.6614, 0.6584, 0.6439], ["O", 0.6903, 0.343, 0.967], ["Si", 0.0739, 0.188, 0.8941], ["N", 0.9935, 0.3641, 0.6772], ["Al", 0.7481, 0.453, 0.7827], ["O", 0.4414, 0.7627, 0.8782], ["O", 0.1216, 0.3081, 0.629], ["Si", 0.1142, 0.9555, 0.8813], ["Al", 0.8943, 0.4476, 0.6984], ["O", 0.7469, 0.479, 0.6992], ["Si", 0.2913, 0.6734, 0.8941], ["O", 0.036, 0.026, 0.9632], ["Si", 0.8201, 0.4176, 0.9434], ["Si", 0.147, 0.393, 0.6946], ["O", 0.6154, 0.6226, 0.6809], ["Si", 0.0163, 0.1727, 0.738], ["O", 0.4273, 0.6631, 0.7455], ["O", 0.1831, 0.3157, 0.9659], ["N", 0.807, 0.1844, 0.8621], ["O", 0.0127, 0.0193, 0.6297], ["Al", 0.0221, 0.6354, 0.8577], ["O", 0.3515, 0.7044, 0.6309], ["O", 0.0783, 0.6417, 0.8215], ["O", 0.7232, 0.8695, 0.8603], ["Si", 0.6634, 0.0048, 0.9493], ["Al", 0.0229, 0.8563, 0.9486], ["N", 0.3256, 0.1655, 0.6316], ["Al", 0.1503, 0.1533, 0.6509], ["O", 0.7571, 0.6114, 0.7691], ["O", 0.9584, 0.2082, 0.9124], ["N", 0.3172, 0.8582, 0.6785], ["N", 0.5153, 0.4773, 0.63], ["O", 0.6811, 0.0111, 0.8163], ["Al", 0.3189, 0.9787, 0.934], ["N", 0.1731, 0.833, 0.9637], ["O", 0.9284, 0.1845, 0.7661], ["Si", 0.6811, 0.624, 0.9413], ["O", 0.3027, 0.5508, 0.9161], ["Al", 0.8429, 0.285, 0.7619], ["O", 0.6247, 0.2889, 0.6303], ["N", 0.56, 0.3105, 0.8686], ["N", 0.5145, 0.5298, 0.9615], ["O", 0.1325, 0.9287, 0.9168], ["O", 0.6817, 0.504, 0.8155], ["Si", 0.4379, 0.6037, 0.9385], ["Al", 0.2516, 0.962, 0.6544], ["Si", 0.988, 0.3404, 0.642], ["O", 0.6859, 0.1721, 0.6771], ["O", 0.2917, 0.0595, 0.7889], ["N", 0.6789, 0.0055, 0.9134], ["O", 0.2015, 0.5747, 0.7785], ["Al", 0.4443, 0.5057, 0.7601], ["O", 0.8014, 0.1451, 0.9653], ["Al", 0.477, 0.6521, 0.7027], ["O", 0.1937, 0.2756, 0.6816], ["Si", 0.5944, 0.4724, 0.6976], ["O", 0.5113, 0.9997, 0.9634], ["N", 0.9896, 0.5141, 0.9599], ["Si", 0.5552, 0.1653, 0.7425], ["Si", 0.2853, 0.1527, 0.7614], ["O", 0.5333, 0.8127, 0.6804], ["O", 0.8181, 0.6679, 0.6295], ["N", 0.8282, 0.1992, 0.6283], ["Si", 0.6917, 0.4056, 0.8428], ["O", 0.3367, 0.6563, 0.9646], ["N", 0.1466, 0.1232, 0.7389], ["Si", 0.2144, 0.6878, 0.6983], ["O", 0.1656, 0.8385, 0.6279], ["O", 0.4302, 0.0721, 0.9043], ["Al", 0.1748, 0.6695, 0.9495], ["O", 0.5223, 0.6016, 0.7917], ["Si", 0.8013, 0.1771, 0.9001], ["Al", 0.6188, 0.8335, 0.8911], ["O", 0.183, 0.0399, 0.6777], ["N", 0.4662, 0.3131, 0.6822], ["O", 0.2616, 0.0831, 0.8666], ["N", 0.8374, 0.7213, 0.9621], ["N", 0.4761, 0.049, 0.8422], ["O", 0.0555, 0.809, 0.8649], ["N", 0.2792, 0.5722, 0.6929], ["Si", 0.6655, 0.1568, 0.6435], ["O", 0.1407, 0.5979, 0.8777], ["O", 0.9221, 0.459, 0.7801], ["O", 0.8403, 0.3091, 0.7244]]}, "definitions": "The barrier for holes is the channel's valence edge less the insulator's, and that for electrons is the insulator's conduction edge less the channel's. By our own rule, the glass's valence edge passes over one filled level for every 20 anions, which in oxides usually puts it 0.2 to 0.7 eV under the highest, and with nitrogen can put it further. Its conduction edge passes over up to as many empty levels that are spread over fewer than ten atoms.", "run_times": ["r²SCAN and HSE06 on the channel's crystal (8 atoms): 8 s on 16 vCPUs (Intel Xeon).", "melt, quench and vibrations of the glass with PET-MAD, 6 runs (123 atoms): 1,863 to 3,898 s each on 4 vCPUs (AMD EPYC).", "r²SCAN relaxation of the glass in the DFT code, 6 runs (123 atoms): 107 to 436 s each on 16 vCPUs (AMD EPYC, Intel Xeon).", "levels of the glass in the DFT code, once with HSE06 and twice with dielectric-dependent PBE0, 6 runs (123 atoms): 166 to 406 s each on 16 vCPUs (AMD EPYC, Intel Xeon).", "melt and quench of the insulator on the channel with PET-MAD, 10 runs (294 atoms): 638 to 1,647 s each on 16 vCPUs (AMD EPYC, Intel Xeon).", "r²SCAN relaxation of the stack in the DFT code, 10 runs (390 atoms): 145 to 636 s each on 16 vCPUs (AMD EPYC, Intel Xeon)."]}